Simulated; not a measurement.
{"material": "amorphous Ge₂₁P₉Se₇₀", "family": "selector and phase-change alloys", "design": {"base": "Se", "second": "Ge", "second_percent": 21, "third": "P", "third_percent": 9, "fourth": null, "fourth_percent": 0}, "nominal_atomic_percent": {"Ge": 21.0, "P": 9.0, "Se": 70.0}, "method": "One cell of this glass, which learned potentials quenched from the melt and DFT then relaxed. One cell's values scatter about the glass's. The melts were cooled under a load, which was chosen to bring six trial glasses near their measured densities. So fast a quench leaves more disorder than a real glass has, and the composition may really crystallise or unmix. VASP then calculated the cells in r²SCAN+rVV10 at one k-point, without spin. A learned potential proposes how the ions follow a strain or a field, and directions in which it slides are pinned. That can leave one cell's modulus a fifth too high. The moduli are Voigt's averages, an upper bound. Neighbours are counted within 0.4 Å of the sum of their covalent radii but not across four-membered rings, and their means are over the atoms. The mean bond length averages each kind of bond's median. The formation energy is from the elements' crystals and molecules, with no correction. The electrons' responses are plain r²SCAN's. The spectrum is of independent electrons on a finer mesh, with the empty bands raised by HSE06's shift. Tauc's line is fitted where α is 100,000 to 400,000 per cm. The index is at 1550 nm, from that spectrum alone. The index leaves out the defects' absorption, below the Tauc gap or under 0.25 eV in r²SCAN. A nearly gapless cell's index can be a fifth from the others'.", "check_against_measurements": {"summary": "Against measurements on chalcogenide films and glasses, this method's mean error, and its root-mean-square error in a change, were: density 3% low and 4% (32 cases, and 1 with no value); Young's modulus 14% low and 20% (32 cases); index 7% high and 11% (18 cases); dielectric constant κ 4% high and 24% (8 cases, and 2 with no value); Tauc gap 22% low and 29% (27 cases). Over amorphous materials of all sorts, they were 1% high and 2% for 50 bond lengths, and 1% high and 13% for 53 coordination numbers. Between like materials the Tauc gap did no better than predicting no change. There were too few cases to judge dielectric constant κ. No formation energy or thermal conductivity was compared.", "properties": {"density": {"bar": "met", "least_change_taken_as_resolved": "10%"}, "Young's modulus": {"bar": "missed, with an error in a change of 20%, against a bar of 13% and 44% for predicting no change", "least_change_taken_as_resolved": "22%"}, "refractive index": {"bar": "missed, with an error in a change of 11%, against a bar of 3.5% and 22% for predicting no change", "least_change_taken_as_resolved": "13%"}, "mean bond length": {"bar": "missed, with an error in a change of 2.7% among films, against a bar of 2% and 22% for predicting no change", "least_change_taken_as_resolved": "4%"}, "mean coordination number": {"bar": "missed, with an error in a change of 13% (15% among films), against a bar of 10% and 69% for predicting no change", "least_change_taken_as_resolved": "17%"}}, "failed": {"Tauc gap, between like materials": "an error in a change of 29%, against a bar of 9% and 24% for predicting no change"}}, "atoms_in_the_cell": {"Ge": 21, "P": 10, "Se": 71}, "density_g_per_cm3": 4.019, "youngs_modulus_gpa": 12.603, "mean_coordination": 2.51, "mean_bond_length_angstrom": 2.356, "formation_energy_ev_per_atom": -0.118, "static_dielectric_constant": 7.552, "refractive_index": 2.465, "tauc_gap_ev": 1.659, "bulk_modulus_gpa": 9.025, "shear_modulus_gpa": 4.972, "electronic_dielectric_constant": 6.023, "hse06_gap_between_levels_at_gamma_ev": 1.752, "failures": [], "structure_from_the_learned_potential": {"cubic_cell_side_angstrom": 14.403, "positions_angstrom": {"Ge": [[4.011, 9.867, 8.791], [4.832, 6.45, 9.054], [4.209, 8.895, 14.188], [3.547, 13.292, 8.891], [10.931, 8.763, 1.526], [12.203, 3.104, 1.099], [14.132, 4.391, 8.091], [7.391, 8.597, 0.888], [4.017, 0.16, 3.103], [11.362, 0.229, 13.136], [4.162, 0.301, 11.418], [10.586, 11.74, 10.995], [0.912, 11.522, 7.437], [8.576, 2.138, 11.943], [9.64, 4.109, 3.889], [13.523, 5.871, 10.74], [4.013, 3.415, 4.684], [10.92, 8.397, 9.967], [6.343, 4.329, 10.517], [6.99, 1.903, 3.145], [13.475, 6.374, 14.336]], "P": [[3.462, 12.308, 0.363], [9.072, 7.809, 3.925], [12.337, 13.55, 3.489], [14.056, 2.014, 13.11], [7.401, 13.053, 4.919], [12.836, 13.9, 6.619], [1.428, 8.698, 5.888], [5.029, 5.734, 1.626], [12.052, 2.644, 5.724], [14.232, 7.669, 2.933]], "Se": [[11.9, 4.346, 3.131], [10.787, 1.608, 11.312], [8.123, 12.437, 8.326], [2.548, 1.612, 4.254], [7.156, 6.028, 9.085], [11.252, 12.731, 5.635], [7.52, 2.395, 9.851], [4.411, 10.521, 1.53], [5.233, 1.519, 1.611], [7.239, 0.813, 13.433], [8.713, 4.282, 12.972], [8.368, 14.368, 3.363], [10.164, 11.012, 1.849], [11.237, 6.41, 11.2], [4.959, 9.019, 6.798], [10.015, 12.669, 13.099], [2.387, 13.161, 10.961], [2.632, 9.78, 12.623], [1.238, 2.805, 7.112], [3.994, 4.547, 10.18], [11.786, 4.773, 13.833], [12.841, 11.065, 11.358], [3.399, 6.709, 0.299], [0.371, 6.913, 5.028], [13.732, 13.008, 8.471], [4.383, 1.054, 9.132], [0.289, 6.597, 8.776], [9.247, 9.769, 10.929], [8.195, 3.625, 2.078], [12.182, 4.685, 6.757], [3.316, 3.932, 6.935], [2.674, 12.912, 6.727], [13.68, 14.162, 12.926], [1.539, 11.301, 14.023], [5.188, 12.869, 4.357], [9.36, 7.461, 0.309], [14.203, 14.231, 4.935], [7.431, 14.2, 6.966], [6.049, 7.542, 2.6], [7.762, 10.74, 1.824], [3.998, 6.829, 6.859], [11.339, 7.886, 3.688], [5.328, 11.75, 9.271], [9.764, 2.468, 5.596], [6.191, 2.616, 5.266], [8.59, 9.415, 5.487], [10.413, 12.911, 8.923], [6.405, 4.649, 12.838], [10.482, 7.469, 7.87], [0.377, 5.739, 1.822], [10.555, 9.522, 6.726], [10.698, 1.276, 0.784], [13.464, 3.544, 10.222], [3.586, 5.41, 3.427], [3.519, 1.862, 13.076], [1.337, 9.296, 2.464], [4.367, 8.269, 10.483], [1.545, 2.565, 11.987], [0.07, 2.366, 0.934], [6.334, 8.693, 13.18], [12.823, 8.681, 0.081], [2.292, 13.32, 2.053], [6.213, 13.597, 12.098], [2.894, 9.196, 4.25], [0.564, 6.507, 12.489], [14.235, 10.336, 5.715], [12.914, 9.594, 9.546], [1.663, 10.077, 9.156], [12.177, 1.379, 7.677], [13.106, 11.918, 2.381], [8.872, 5.932, 5.223]]}}, "structure_relaxed_by_dft": {"cubic_cell_side_angstrom": 14.541, "positions_angstrom": {"Ge": [[4.049, 10.068, 8.75], [4.831, 6.666, 9.278], [4.297, 9.008, 14.406], [3.441, 13.444, 8.743], [11.011, 8.584, 1.394], [12.248, 3.079, 1.069], [14.268, 4.448, 8.145], [7.486, 8.453, 0.888], [4.236, 0.196, 3.334], [11.341, 0.382, 13.064], [4.124, 0.199, 11.324], [10.757, 11.855, 11.116], [0.817, 11.591, 7.419], [8.406, 2.124, 12.047], [9.78, 4.183, 3.97], [13.68, 5.871, 10.837], [4.107, 3.489, 4.86], [11.107, 8.484, 10.177], [6.188, 4.46, 10.829], [7.115, 2.008, 3.289], [13.617, 6.274, 14.422]], "P": [[3.806, 12.445, 0.652], [9.2, 7.878, 3.952], [12.529, 13.975, 3.459], [14.199, 2.055, 13.204], [7.667, 13.317, 5.096], [13.001, 14.087, 6.655], [1.307, 8.731, 5.851], [4.973, 5.818, 1.709], [12.09, 2.665, 5.895], [14.28, 7.659, 2.834]], "Se": [[12.016, 4.318, 3.122], [10.617, 1.733, 11.264], [8.389, 12.419, 8.337], [2.698, 1.622, 4.438], [7.141, 6.168, 9.482], [11.459, 12.938, 5.612], [7.18, 2.452, 10.05], [4.594, 10.504, 1.7], [5.366, 1.554, 1.765], [7.115, 0.646, 13.434], [8.632, 4.215, 13.151], [8.55, 0.108, 3.512], [10.267, 10.824, 1.297], [11.384, 6.39, 11.274], [5.002, 9.102, 6.824], [10.014, 12.957, 13.074], [2.354, 13.18, 10.85], [2.861, 10.123, 12.83], [1.246, 2.916, 7.083], [3.866, 4.824, 10.429], [11.878, 4.716, 13.914], [12.998, 11.219, 11.61], [3.32, 6.929, 0.507], [0.257, 6.966, 4.961], [13.909, 13.171, 8.507], [4.211, 1.091, 9.069], [0.278, 6.653, 8.872], [9.461, 9.848, 11.211], [8.303, 3.707, 2.172], [12.27, 4.72, 6.885], [3.352, 4.011, 7.107], [2.56, 12.948, 6.598], [13.654, 14.414, 12.776], [1.86, 11.674, 14.281], [5.463, 13.059, 4.556], [9.395, 7.16, 0.382], [14.363, 0.075, 5.038], [7.721, 14.351, 7.172], [6.162, 7.512, 2.675], [7.963, 10.593, 1.823], [4.036, 6.93, 7.041], [11.463, 7.966, 3.641], [5.347, 12.01, 8.992], [9.796, 2.651, 5.803], [6.308, 2.718, 5.42], [8.766, 9.471, 5.545], [10.688, 12.762, 8.903], [6.329, 4.641, 13.182], [10.667, 7.586, 8.053], [0.366, 5.687, 1.796], [10.752, 9.541, 6.745], [10.687, 1.309, 0.648], [13.67, 3.55, 10.272], [3.667, 5.501, 3.611], [3.594, 1.638, 13.133], [1.116, 9.407, 2.463], [4.453, 8.614, 10.567], [1.606, 2.53, 12.173], [14.505, 2.232, 0.912], [6.38, 8.626, 13.345], [12.91, 8.556, 14.498], [2.571, 13.362, 2.345], [6.246, 13.696, 11.843], [2.729, 9.275, 4.184], [0.609, 6.411, 12.608], [14.232, 10.37, 5.75], [13.154, 9.646, 9.88], [1.691, 10.153, 9.092], [12.245, 1.369, 7.793], [13.329, 12.511, 2.223], [9.13, 6.042, 5.312]]}}, "run_times": ["melt and quench on a learned NEP in LAMMPS, and an anneal on PET-MAD-S 1.6, 6 runs (98 to 102 atoms): 1,120 to 1,250 s each on 4 vCPUs (AMD EPYC).", "r²SCAN+rVV10 relaxation in VASP, 6 runs (98 to 102 atoms): 399 to 2,463 s each on 16 vCPUs (AMD EPYC, Intel Xeon).", "r²SCAN response to a field in VASP, 4 runs (98 to 102 atoms): 1,051 to 2,806 s each on 16 vCPUs (AMD EPYC, Intel Xeon).", "r²SCAN+rVV10 force constants in VASP, 4 runs (98 to 102 atoms): 510 to 868 s each on 16 vCPUs (AMD EPYC, Intel Xeon).", "r²SCAN+rVV10 elastic constants in VASP, 6 runs (98 to 102 atoms): 704 to 1,422 s each on 16 vCPUs (AMD EPYC, Intel Xeon).", "HSE06 levels in VASP, 4 runs (98 to 102 atoms): 136 to 233 s each on 16 vCPUs (AMD EPYC, Intel Xeon).", "r²SCAN optical spectrum in VASP, 4 runs (98 to 102 atoms): 357 to 824 s each on 16 vCPUs (AMD EPYC, Intel Xeon)."]}